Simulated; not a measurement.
{"material": "amorphous As₄₇Se₅₃", "nominal_atomic_percent": {"As": 47.0, "Se": 53.0}, "how_its_cells_were_made": "A learned potential (a NEP) cooled 6 melts of about 100 atoms (starting temperature 1200 K) at 0.7 K/ps, under 0.3 GPa, and another, PET-MAD, annealed them. VASP, in r²SCAN+rVV10 without spin, then relaxed each glass's atoms and volume at 0 K. The melts were cooled under a load, which was chosen to bring six trial glasses near their measured densities. So fast a quench leaves more disorder than a real glass has, and the composition may really crystallise or unmix.", "cell": "Number 4 of 6. One cell's values scatter about the glass's.", "atoms_in_the_cell": {"As": 48, "Se": 54}, "structure": {"method": "A learned potential's quench, last relaxed in r²SCAN+rVV10 by our DFT code.", "cubic_cell_side_angstrom": 14.356, "positions_angstrom": {"As": [[7.76, 12.78, 1.72], [12.08, 2.06, 11.09], [6.49, 5.83, 6.92], [6.89, 7.05, 10.4], [14.32, 0.12, 13.54], [5.19, 11.95, 7.22], [14.19, 6.0, 10.57], [12.76, 2.57, 7.47], [13.04, 1.95, 0.21], [8.81, 11.94, 6.53], [11.5, 6.65, 1.39], [5.97, 3.72, 11.14], [4.39, 6.93, 4.49], [5.59, 2.23, 1.36], [9.52, 9.3, 11.74], [2.74, 12.64, 9.48], [2.33, 4.0, 10.93], [7.18, 9.34, 0.06], [1.88, 8.64, 13.89], [5.56, 0.51, 9.1], [1.15, 7.13, 6.65], [12.29, 9.32, 5.88], [11.92, 5.29, 12.87], [0.69, 14.0, 6.85], [5.69, 5.58, 14.3], [11.7, 0.33, 7.82], [2.32, 2.62, 3.11], [11.02, 12.97, 14.1], [9.78, 11.62, 10.83], [10.23, 2.47, 5.07], [9.11, 9.07, 8.35], [1.52, 10.58, 1.11], [5.43, 13.09, 1.03], [5.51, 10.37, 5.3], [12.24, 9.4, 3.37], [0.9, 7.36, 2.48], [4.86, 10.75, 1.86], [11.16, 4.36, 2.28], [7.97, 2.92, 4.09], [9.88, 6.15, 6.1], [12.16, 11.89, 5.79], [3.4, 6.06, 9.75], [1.07, 0.46, 2.88], [12.26, 6.44, 5.3], [3.66, 1.95, 6.8], [2.26, 11.94, 12.67], [1.97, 0.51, 0.54], [13.27, 12.9, 0.83]], "Se": [[6.04, 1.65, 6.99], [10.36, 1.15, 9.66], [2.06, 2.94, 0.74], [1.59, 7.61, 9.98], [12.83, 4.47, 4.02], [5.51, 4.5, 2.12], [7.87, 1.65, 2.03], [7.27, 10.35, 2.35], [13.22, 1.38, 2.57], [1.59, 6.06, 4.39], [6.87, 6.95, 4.88], [7.14, 12.7, 13.76], [13.94, 2.25, 9.55], [12.64, 7.36, 11.77], [4.01, 3.33, 12.5], [0.3, 9.33, 6.36], [10.98, 10.66, 8.95], [2.94, 14.05, 5.99], [4.76, 6.85, 11.55], [10.89, 4.17, 11.0], [0.94, 11.58, 10.69], [2.94, 7.18, 1.13], [0.19, 1.87, 6.01], [4.14, 11.81, 3.87], [9.87, 0.39, 6.23], [3.79, 8.69, 6.01], [9.65, 3.9, 6.95], [6.83, 1.45, 10.89], [3.8, 10.64, 8.7], [7.3, 11.77, 8.43], [7.28, 12.61, 4.89], [0.01, 12.55, 5.05], [10.85, 1.03, 14.14], [10.26, 8.02, 2.95], [9.08, 4.96, 3.33], [0.9, 5.08, 12.52], [3.98, 13.16, 11.53], [4.27, 5.16, 6.14], [13.76, 10.72, 14.29], [4.42, 1.35, 3.28], [7.14, 9.27, 11.35], [11.84, 12.25, 11.93], [3.63, 9.93, 12.82], [11.21, 11.59, 3.58], [13.56, 5.78, 7.18], [6.01, 7.82, 8.29], [9.53, 9.71, 14.13], [8.92, 9.53, 6.02], [7.1, 7.18, 1.19], [7.33, 4.17, 13.1], [10.32, 6.96, 8.35], [1.31, 9.62, 3.25], [3.45, 1.73, 9.21], [9.94, 6.11, 13.96]]}}, "density": {"method": "The volume that VASP's r²SCAN+rVV10 gave after the learned potential's quench.", "known_error": "It was about 4% under the measured density in 32 chalcogenide glasses and films.", "g_per_cm3": 4.41}, "thermal_conductivity": {"method": "Calculated by the harmonic theory of Allen and Feldman, in r²SCAN+rVV10 without spin, by our plane-wave PAW DFT code. That relaxed the cell's atoms again at its volume, to 0.003 eV/Å, and found its force constants by perturbation theory, at 300 eV and Γ. They were interpolated to 4×4×4 wavevectors, with the long-ranged forces of the Born charges. A mode's diffusivity sums its couplings to the others by the heat flux, and we gave that sum's delta function a Gaussian's standard deviation of 0.38 meV, which is four spacings of the lower half of the modes. The modes have Bose–Einstein statistics, and the structure is frozen at every temperature. Anharmonicity, the long free paths of sound waves, any electrons' heat and a film's interfaces are left out.", "known_error": "It usually reads low, and it failed its check on changes. For about 35 chalcogenide glasses and films at room temperature, it gave a median of about 0.75 of the measured value, and 0.6 to 1.15 for eight in ten. Most bulk selenides read about 0.7, as did Ge₂Sb₂Te₅, the best-measured film, while one laboratory's films and two Te-rich glasses mostly read high. It followed the changes among bulk Ge–Ga–Se glasses, but among like tellurides it did worse than assuming none. Other temperatures are unchecked, and many such glasses soften or crystallise below 600 K.", "at_300_k_w_per_m_k": 0.146, "along_x_y_and_z_at_300_k_w_per_m_k": [0.144, 0.138, 0.156], "by_temperature_w_per_m_k": {"100 K": 0.129, "150 K": 0.138, "200 K": 0.143, "250 K": 0.145, "300 K": 0.146, "400 K": 0.147, "500 K": 0.148, "600 K": 0.148}}, "dielectric_response": {"method": "Perturbation theory in r²SCAN+rVV10 by our DFT code, on one shifted k-point, with the ions' part from the harmonic modes at Γ. One soft mode can dominate that part in a cell.", "known_error": "These weren't checked against measurements, and defect levels in a quenched cell's gap can inflate them. In 99 chalcogenide cells the electronic constant was a median 6% above that of a method in VASP, and the static one 9%. In this cell, the program warned that the k-points may be too few for this response.", "electronic_dielectric_constant": 8.51, "static_dielectric_constant": 12.2, "mean_born_charges_e": {"As": 1.43, "Se": -1.27}}, "run_times": ["r²SCAN+rVV10 relaxation, perturbation theory with a field and Allen–Feldman sums in our DFT code (102 atoms): 1,081 s on 16 vCPUs (AMD EPYC)."]}